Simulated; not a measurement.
{"formula": "YTiIr2", "space_group": "Fm-3m", "property": "Mössbauer parameters", "of": {"nucleus": "193Ir"}, "method": {"name": "r²SCAN", "program": "dft", "known_error": "In our tests its isomer shifts missed 7 measured ones by 0.12 mm/s on average, of a range of 2.5, but none was in an alloy."}, "notes": ["The parameters are for atoms at rest. They are calculated with harder PAW data than usual. Velocities are for the γ ray of 73 keV.", "The hyperfine field rests on the calculated magnetic order, leaves out its orbital and dipolar parts, which can be as large, and isn't given as a value. It has hardly been tested at this nucleus, and may be several times off.", "The isomer shift is against Ir metal, from the density at the nucleus by a straight line that is fitted to the measured shifts of 7 sites. So few sites make the known error itself unsure, and five of them are complex ions, which we calculated in salts of our own choice.", "The values leave out spin–orbit coupling."], "caution": "The crystal's structure or ground state is in some doubt; see the notes after the results.", "values": {"sites": {"Ir": {"isomer_shift_mm_per_s": 1.27, "quadrupole_splitting_mm_per_s": 0, "contact_hyperfine_field_T": null}}}, "structure": {"cell": {"a": 6.529}, "sites": [["Y", "4a", 0, 0, 0], ["Ti", "4b", 0.5, 0.5, 0.5], ["Ir", "8c", 0.25, 0.25, 0.25]], "relaxed_in": "r²SCAN", "starting_structure": "a guess, made by putting other elements into a known structure and scaling its cell"}, "ground_state": {"method": "r²SCAN", "program": "dft", "energy_above_hull_meV_per_atom": 290, "magnetic_order": "ferromagnetic", "kind_of_order_is_decided_in_this_method": false}, "notes_on_the_results": {"notes": ["At Ir the calculation gives a contact hyperfine field of +94.7 T, counted as positive along the crystal's net spin moment.", "By Löwdin's projections, Ir's d orbitals hold 8.08 electrons. These counts move charge from anions to cations, so they compare only between sites with like neighbours, and to about 0.03 electron.", "The remaining notes are on the crystal's structure and ground state.", "The magnetic order is undecided, since the lowest states are too close to rank with confidence. DFT often gives a metal weak moments that the real one lacks, so this one's may not be real.", "The moments vanish in a run with spin–orbit coupling, so the magnetic order that is given may exist only without it."]}, "run_times": {"this_property": ["r²SCAN single point with electric field gradients (4 atoms, 24×24×24 k-mesh, spin-polarised, 800 eV cutoff): 2.6 min on 16 vCPUs (AMD EPYC).", "r²SCAN single point with electric field gradients (4 atoms, 18×18×18 k-mesh, spin-polarised, 800 eV cutoff): 5.1 min on 4 vCPUs (Intel Xeon).", "r²SCAN single point (4 atoms, 15×15×15 k-mesh, spin-polarised): 33 s on 4 vCPUs (AMD EPYC).", "Together these used 64 vCPU-minutes."]}}